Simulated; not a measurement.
{"formula": "MnCrAsO6", "space_group": "P4_2nm", "property": "magnetocrystalline anisotropy and orbital moments", "method": {"name": "r²SCAN with spin–orbit coupling, in the projected form, by second variation, without the spins' canting", "program": "dft", "known_error": "On insulators with first-row d³ or high-spin d⁵ ions in our tests, it missed the measured anisotropy by up to 0.35 meV per magnetic atom. On eight of those in the DFT code, second variation missed by up to 0.13 meV, which was half of that crystal's measured value, and gave the wrong sign for one with a tiny anisotropy. r²SCAN has no unique form for spins that can tilt. On 60 random magnets with small cells, in the DFT code but with older PAW data and coarser k-meshes, the spin–orbit part in its multicollinear form, which we trust less, differed from the projected form's by a median of 21%, and had the other sign for 6."}, "notes": ["The anisotropy is for 0 K, and includes the dipolar energy. We haven't tested the orbital moments against measurements.", "The remaining notes are on the crystal's structure and ground state.", "In our tests on oxides, the gap in r²SCAN with a U missed measured ones by 0.5 eV on average, and was about as often too wide as too narrow.", "r²SCAN+U can choose the wrong magnetic order, or give one to a crystal that really has none."], "caution": "Some of these results are doubtful; see the notes after them.", "structure": {"cell": {"a": 4.422, "c": 8.652}, "sites": [["Mn", "2a", 0, 0, 0], ["Cr", "2a", 0, 0, 0.3294], ["As", "2a", 0, 0, 0.6639], ["O", "4c", 0.1861, 0.1861, 0.8267], ["O", "4c", 0.1942, 0.1942, 0.5061], ["O", "4c", 0.2041, 0.2041, 0.1601]], "relaxed_in": "r²SCAN+U (U = 1.7 eV on Mn and 1 eV on Cr)", "starting_structure": "a calculated one from the Alexandria database"}, "values": {"anisotropy_constant_MJ_per_m3": -0.22, "anisotropy_energy_meV_per_magnetic_atom": -0.058, "easy_plane_at_right_angles_to": "c", "direction_is_clear_of_the_known_error": false, "orbital_moments_μB": {"spins along c": {"Mn": -0.013, "Cr": -0.024}, "spins along a": {"Mn": -0.014, "Cr": -0.024}}}, "ground_state": {"method": "r²SCAN+U", "program": "dft", "energy_above_hull_meV_per_atom": 1, "magnetic_order": "ferrimagnetic"}, "notes_on_the_results": {"notes": ["In the calculated order, spins are opposed in all of the Cr–Mn pairs at 2.85 Å and in all at 3.46 Å. The real crystal's pattern can be another.", "Spin–orbit coupling is added to the collinear state by second variation. In r²SCAN the spin moments within atomic spheres are Mn 2.36, Cr −2.29 μB. This calculation leaves out the U, so its moments and gap differ from the ground state's. The magnetic atoms are taken to be those of Mn and Cr. Without spin–orbit coupling, and on a rough k-mesh, the gap is about 0.7 eV.", "The spins come out lying in the plane at right angles to c. Along c they cost 0.058 meV per magnetic atom more, so K = −0.220 MJ/m³, to within about 0.001 from the k-points and their smearing. In our tests on insulators semilocal functionals have missed by as much as this K, so which direction is easiest is in some doubt.", "In meV per magnetic atom, the energy along a less that along c is made of −0.045 from spin–orbit coupling in second variation and −0.013 from the dipolar fields between the atoms (without a sample's shape). Half the change in each element's spin–orbit energy is Mn −0.020, Cr −0.022, As +0.002, O −0.005. That splits what two elements cause together equally between them, and would add up to the first part if second order were exact.", "Orbital moments are means over a site's atoms, projected on orthogonalised (Löwdin) atomic orbitals, in second variation, and positive where parallel to the atom's spin.", "The dipolar part is summed over the spin density of the run without spin–orbit coupling. It leaves out each atom's field on itself, taking an atom to be all the points that lie nearest to it. With touching spheres as the atoms, it would be −0.018 meV per magnetic atom, in place of −0.013.", "In its projected form, r²SCAN sees the spin density only along the direction that is being tested, so a tilt of the spins away from that direction has no exchange field. Symmetry lets the spins cant when they lie along some of these directions. The projected form leaves out the energy of that canting, which can exceed the whole anisotropy, and reverse its sign. Second variation in the multicollinear form, which includes canting but can also give an ion a false anisotropy, above all one of spin ½, would make the whole energy along a less that along c −0.073 meV per magnetic atom, in place of −0.058.", "The finest k-mesh has 864 points, with a smearing of 0.05 eV. The directions are compared by their free energies at that smearing. The PAW data and the cutoff, of 594 eV, are the defaults of the DFT code."]}, "run_times": {"this_property": ["r²SCAN single point (18 atoms, 108 k-points, spin-polarised): 41 s on 4 vCPUs (Intel Xeon).", "NumPy and SciPy, dipolar sum over the spin density: 20 s on 4 vCPUs (Intel Xeon).", "r²SCAN single point with force-theorem magnetic anisotropy, continued from the converged state, 2 runs (18 atoms, 108 k-points, 864-point k-mesh for the non-self-consistent bands, spin-polarised): 5.0 to 5.1 min each on 4 vCPUs (Intel Xeon).", "Together these used 45 vCPU-minutes."]}}